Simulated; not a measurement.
{"formula": "ZrSiO4", "space_group": "I4_1/a", "property": "surface energy and band edges", "of": {"face": "(0 0 1)", "termination": "2 O, with ZrSi at 0.81 Å beneath it as cut"}, "method": {"name": "r²SCAN on a slab, with HSE06 for the band edges that are marked so", "program": "dft", "known_error": "In our tests on ten faces, ionisation energies were on average 0.4 eV off in HSE06 and 0.8 in r²SCAN, and up to 1.1 and 1.7 too low (MgO), and seven faces' affinities 0.3 and 0.4 eV off on average, and up to 0.9 and 1.2; the surface energy is untested."}, "notes": ["The band edges are the crystal's own, and leave out the face's states in the gap.", "The cut breaks 17.8 Zr–O (2.27 Å) bonds per nm², for the two new faces together.", "The slab is bare and stoichiometric. A learned potential (PET-OMat) chose its cut and starting positions, from which r²SCAN relaxed it, with its middle held. A reconstruction may have been missed.", "The remaining notes are on the crystal's structure and ground state.", "The measured crystal that matches it was made under high pressure, and may be only metastable at normal pressure.", "A real form can lie above another if it is made at high pressure or temperature. DFT can also misrank two forms, as r²SCAN puts rutile above anatase, and hcp Co above bcc.", "The gap in r²SCAN is typically 20 to 30% too narrow, by our tests."], "values": {"surface_energy_J_per_m2": 1.15, "ionisation_energy_eV": 7.92, "electron_affinity_eV": 3.17, "ionisation_energy_hse06_eV": 8.73, "electron_affinity_hse06_eV": 2.75, "gap_at_face_eV": 4.56, "filled_surface_states_above_valence_top_eV": 0.19, "tensile_surface_stress_averaged_over_directions_N_per_m": 3.9, "outer_atoms_move_out_from_slab_middle_A": {"O": 0.02}}, "structure": {"origin_choice": 2, "cell": {"a": 4.739, "c": 10.534}, "sites": [["Zr", "4a", 0, 0.25, 0.125], ["Si", "4b", 0, 0.25, 0.625], ["O", "16f", 0.1569, 0.0087, 0.2977]], "relaxed_in": "r²SCAN", "starting_structure": "a measured one from the Crystallography Open Database", "slab": {"atoms": 36, "thickness_A": 15.8, "surface_cell": {"a": 4.74, "b": 4.74, "gamma": 90.0}}}, "ground_state": {"method": "r²SCAN", "program": "dft", "energy_above_hull_meV_per_atom": 69, "magnetic_order": "none"}, "notes_on_the_results": {"notes": ["The remaining notes are on the crystal's structure and ground state.", "The crystal lies 69 meV per atom above another structure of this formula, a measured one (COD 9005518) in space group I4_1/amd."]}, "run_times": {"this_property": ["The learned potential PET-OMat, first guess at the structure, which DFT may not use (12 atoms): 9 s on 4 vCPUs (AMD EPYC).", "The learned potential PET-OMat, screening and relaxations of candidate slabs, 3 runs (at most 128 atoms): from 73 s (1 face) to 6.8 min (12 faces) on 16 vCPUs, summing to 12 min.", "r²SCAN relaxation in a fixed cell, 8 runs (cell with vacuum): from 9 s (24 atoms, 16 k-points, 4 steps) to 20 s (60 atoms, 12 k-points, 7 steps) on 16 vCPUs (AMD EPYC), summing to 1.9 min.", "r²SCAN single point, 8 runs: from 5 s (12 atoms, 5×5×5 k-mesh) to 25 s (24 atoms, 25 k-points, cell with vacuum) on 4 vCPUs (AMD EPYC), summing to 90 s.", "r²SCAN single point, 7 runs (cell with vacuum): from 11 s (36 atoms, 25 k-points) to 29 s (72 atoms, 16 k-points) on 16 vCPUs (AMD EPYC), summing to 1.9 min.", "r²SCAN single point with band energies, 4 runs (cell with vacuum): from 15 s (36 atoms, 25 k-points, bands at 38 k-points) to 44 s (72 atoms, 16 k-points, bands at 20 k-points) on 16 vCPUs (AMD EPYC), summing to 2.1 min.", "r²SCAN single point with band energies, 2 runs (12 atoms, bands at 1 k-point): 7 s (4×4×4 k-mesh) and 7 s (75 k-points) on 4 vCPUs (AMD EPYC).", "HSE06 single point with band energies (12 atoms, 4×4×4 k-mesh, bands at 2 k-points): 12 s on 16 vCPUs (Intel Xeon).", "HSE06 single point, 4 runs (cell with vacuum): from 38 s (24 atoms, 9 k-points) to 3.0 min (48 atoms, 4 k-points) on 16 vCPUs (AMD EPYC), summing to 7.2 min.", "Together these used 6.7 vCPU-hours.", "These runs were for 4 cuts of its faces together."]}}